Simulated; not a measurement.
{"formula": "HfMn2", "space_group": "P6_3/mmc", "property": "magnetic moments under pressure", "method": {"name": "r²SCAN, from cells of slightly less and more volume with the shape and atoms relaxed, at 0 K", "program": "dft", "known_error": "In our tests of r²SCAN on three strongly magnetic metals, the net moment's fall with pressure was within 12% of the measured one in two of them, but three times too small in YFe₂, and in 29 crystals whose d ln m/d ln V was 1 or more, another meta-GGA found no magnetic order in half, and typically differed by a factor of two in the rest."}, "notes": ["r²SCAN can give V, Cr or Mn moments that are too large, or that the real metal lacks, and may then make it far too soft. In one test, on ten metals in which a third or more of the atoms were of those elements and had at least 1 μB, three bulk moduli were 24 to 43% below the measured ones, and the rest within 18%.", "The values leave out spin–orbit coupling.", "The remaining notes are on the crystal's structure and ground state.", "r²SCAN can give a metal moments that are too large, or that the real one lacks, and can choose the wrong order.", "r²SCAN's large moments on Mn made several metals' volumes over 5% too large in our tests."], "caution": "The crystal's structure or ground state is in some doubt; see the notes after the results.", "structure": {"cell": {"a": 5.149, "c": 16.521}, "sites": [["Hf", "4e", 0, 0, 0.0911], ["Hf", "4f", "1/3", "2/3", 0.1566], ["Mn", "4f", "1/3", "2/3", 0.6269], ["Mn", "6g", 0.5, 0, 0], ["Mn", "6h", 0.8383, 0.6766, 0.25]], "relaxed_in": "r²SCAN", "starting_structure": "a calculated one from the Materials Project"}, "values": {"log_moment_slope_with_log_volume": 1.63, "hydrostatic_bulk_modulus_GPa": 85.5}, "ground_state": {"method": "r²SCAN", "program": "dft", "energy_above_hull_meV_per_atom": 26, "magnetic_order": "antiferromagnetic"}, "notes_on_the_results": {"notes": ["With 2% less and more volume (steps of 0.02 in ln V), and the shape and atoms relaxed, in the same magnetic order, the pressure changes by +1.77 and −1.65 GPa, which is a bulk modulus of 85.5 GPa. Each 1% of volume changes a by 0.34% and c by 0.32%.", "The integral of the spin density's size, which is 2.31 μB per atom, changes by −3.35% when squeezed and by +3.17% when stretched, so d ln m/d ln V is 1.63.", "The remaining notes are on the crystal's structure and ground state.", "The crystal lies 26 meV per atom above another structure of this formula, a measured one (COD 1523075) in space group P6_3/mmc too but with its atoms arranged differently.", "A non-collinear magnetic order, of which none was calculated, is likely to be lower.", "In its magnetic order, a distortion strains the crystal by up to 1.1% and shifts atoms by up to 0.09 Å, which is averaged out in the structure that is given."]}, "run_times": {"this_property": ["r²SCAN relaxation in a fixed cell, 6 runs (48 atoms, 112 k-points, spin-polarised): from 6.1 min (5 steps) to 13 min (6 steps) on 16 vCPUs, summing to 50 min."]}}